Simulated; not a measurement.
{"formula": "CaSbTe2F", "space_group": "P4/nmm", "property": "optical response and colour of a metal", "method": {"name": "r²SCAN+rVV10", "program": "dft", "known_error": "In our tests on 21 metals, its reflectance near 633 nm missed the measured one by 4 percentage points in the median, but by 19 to 28 in copper, TiN and AuAl₂, and in an earlier test by 38 in VN."}, "notes": ["The spectrum is that of independent particles, without local fields or spin–orbit coupling. The free electrons' damping isn't calculated, but taken as 0.1 eV. The transitions between bands are smeared by 0.1 eV, and their lifetimes, which would smooth peaks and dips, are left out.", "Local fields would change ε most for light polarised perpendicular to its layers."], "caution": "Some of these results are doubtful; see the notes after them.", "structure": {"origin_choice": 2, "cell": {"a": 4.192, "c": 15.173}, "sites": [["Ca", "2c", 0.25, 0.25, 0.0797], ["Sb", "2c", 0.25, 0.25, 0.6404], ["Te", "2c", 0.25, 0.25, 0.3959], ["Te", "2c", 0.25, 0.25, 0.8222], ["F", "2a", 0.75, 0.25, 0]], "relaxed_in": "r²SCAN+rVV10", "starting_structure": "a guess, made by putting other elements into a structure that a learned potential had relaxed, and scaling its cell"}, "values": {"unscreened_plasma_energy_of_free_electrons_eV": null, "polarisation_of_plasmon_and_onset": "none, as they are those of the mean ε", "lowest_plasmon_eV": null, "interband_onset_eV": null, "reflectance_percent": {"450 nm": 47, "550 nm": 52, "633 nm": 49, "650 nm": 49}, "permittivity_at_633_nm": {"ε1": -0.7, "ε2": 7.8}, "interband_ε2": {"0.5 eV": 42, "0.75 eV": 116, "1 eV": 37, "1.25 eV": 18, "1.5 eV": 9.2, "2 eV": 7.9, "3 eV": 4.8, "5 eV": 6.5}, "plasmonic_quality_−ε1/ε2_at_633_nm": 0.09, "colour_CIELAB": {"L*": 77, "a*": -3, "b*": 5, "C*": 6}, "sunlight_absorbed_by_an_opaque_piece_percent": 44, "daylight_through_a_10_nm_film_percent": 41, "width_of_hyperbolic_range_eV": 0.81, "absorption_of_a_small_sphere_in_water_um2_per_um3": {"400 to 700 nm": 28, "700 to 1350 nm": 3.5}, "mean_interband_ε2_from_800_to_2500_nm": 47}, "ground_state": {"method": "r²SCAN+rVV10", "program": "dft", "energy_above_hull_meV_per_atom": 77, "magnetic_order": "none"}, "notes_on_the_results": {"notes": ["A reflectance is a flat surface's at normal incidence, and the colour is that of its mirror reflection in daylight. They and ε are means over polarisations. The film is free-standing, and the sunlight is AM1.5G. The sphere is far smaller than the wavelength, and a value for a range is a mean over photon energy.", "The crystal is so anisotropic that the film is calculated from the whole tensor of ε, and not from its mean. The film's value is the daylight that passes through flat grains which are much wider than the wavelength, averaged over all their orientations, for unpolarised light that falls face on. A single crystal 10 nm thick would pass 32 to 51%, depending on its orientation. A film whose grains are far smaller than its thickness would pass 42%, by Bruggeman's effective medium. We haven't tested either model of the grains against a measured film, and grains of a size between them can give a value outside both.", "In this method it is a semimetal, whose few free carriers depend on how the Fermi level is smeared. Their plasma energy comes out about 0.8 eV (1.0 across c and 0.0 along c), which is too rough to count as a value, and the plasmon gets none either.", "Up to 8 eV, the mean ε₂ of the transitions between bands has local peaks of 117 at 0.8 eV, 13 at 3.5 eV and 8.3 at 5.3 eV. It is already over 1 at 0.3 eV, the lowest energy that is looked at, so no onset is given.", "At 633 nm, by axis, ε is −6.5 + 11i across c and 11 + 1.4i along c. Depending on the polarisation, it reflects 59% across c and 29% along c, a contrast of 30 points.", "Between 0.5 and 5 eV, a small sphere of it in water absorbs with its most prominent peak at 2.86 eV, where its cross-section for each volume is 49 μm² per μm³ and ε is −2.5 + 4.0i for the polarisation that absorbs most. The sphere's plasmon needs ε₁ near −3.5 and a small ε₂.", "From 0.98 eV to 1.79 eV the crystal is hyperbolic: ε₁ is negative for one polarisation and positive for another, and in both larger in size than ε₂. The loss matters least at 1.44 eV, where ε is −22 + 14i across c and 9.0 + 2.9i along c. Its lower end is set by the negative ε₁, and just beyond it ε is −65 + 66i across c. Its upper end is set by the negative ε₁, and just beyond it ε is −8.8 + 8.9i across c.", "The remaining notes are on the crystal's structure and ground state.", "The ground state's bands, in r²SCAN+rVV10, touch or overlap only slightly, and that functional can close a real gap."]}, "run_times": {"this_property": ["r²SCAN+rVV10 single point with independent-particle optics (10 atoms, 144 k-points, 84 empty bands): 31 min on 4 vCPUs (AMD EPYC)."]}}